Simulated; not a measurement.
{"formula": "KLiCN2", "space_group": "P2/c", "property": "band gap", "method": {"name": "HSE06, without phonons or spin–orbit coupling, but for the values that name the coupling", "program": "dft", "known_error": "In our tests on crystals other than halides to which it gave 4 to 6 eV, HSE06 missed 14 measured band gaps by 0.4 eV on average, nearly always too narrow, and 28 edges of absorption by as much, either way."}, "notes": ["Coordinates of k are in the reciprocal axes of the conventional cell."], "values": {"band_gap_eV": 4.91, "gap_type": "indirect", "valence_top_at": "zone-boundary point k = (0, 0.5, 0)", "conduction_bottom_at": "Γ", "least_direct_gap_eV": 5.55, "least_direct_gap_at": "zone-boundary point k = (0.5, 0.5, 0)", "band_gap_with_spin_orbit_eV": 4.91}, "structure": {"cell": {"a": 5.657, "b": 4.207, "c": 5.969, "beta": 105}, "sites": [["K", "2e", 0, 0.2394, 0.25], ["Li", "2f", 0.5, 0.9849, 0.25], ["C", "2b", 0.5, 0.5, 0], ["N", "4g", 0.3422, 0.29, 0.9663]], "relaxed_in": "r²SCAN", "starting_structure": "a calculated one from the Alexandria database"}, "ground_state": {"method": "r²SCAN", "program": "dft", "energy_above_hull_meV_per_atom": 49, "band_gap_eV": 4.17, "magnetic_order": "none"}, "notes_on_the_results": {"notes": ["Spin–orbit coupling doesn't change the gap in r²SCAN on this structure, and so is taken not to change HSE06's."]}, "run_times": {"this_property": ["HSE06 single point with band energies (10 atoms, 50 k-points, bands at 7 k-points): 14 s on 16 vCPUs (Intel Xeon).", "r²SCAN+SOC single point with band energies (10 atoms, 60 k-points, with a search for the band edges over many further k-points): 5 s on 16 vCPUs (AMD EPYC).", "Together these used 5.1 vCPU-minutes.", "Of these, the runs added for a study of the band edges with spin–orbit coupling (methods run: r²SCAN+SOC) used 80 vCPU-seconds.", "A calculation may also rest on runs that weren't added for it."]}}